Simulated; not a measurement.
{"formula": "CoCd4Po5", "space_group": "I-4", "property": "magnetic ground state among collinear orders", "method": {"name": "r²SCAN+rVV10", "program": "dft", "known_error": "On insulators without a U in our tests, it told rightly whether a magnet has a net moment or is an antiferromagnet in 124 of 135, missed measured ordered moments by 0.4 μB on average, and gave an order to 9 of 22 that really have none."}, "notes": ["The moments are spins alone, and a site's is that within a sphere whose radius is about 0.4 of its atom's shortest bond.", "The values with spin–orbit coupling rest on a further run, with no atom moved and the spins started along c. All the others leave it out.", "Nearly all the compounds of Po from which the hull is built are copies of like elements' compounds, so a missing competing phase is likelier than usual.", "r²SCAN puts the magnetic metals Cr, Fe and Co too low in energy beside many of their compounds, so one that has been made can seem unstable, most of all where that element is among its competing phases.", "Without spin–orbit coupling, the gap in r²SCAN+rVV10 of a compound of Pb, Bi or Po can be far wider than the real one, as it is in PbTe and Bi₂Te₃.", "With spin–orbit coupling a gap in r²SCAN+rVV10 is usually too narrow, so it needn't be nearer the real one than the gap without."], "caution": "Some of these results are doubtful; see the notes after them.", "structure": {"cell": {"a": 10.409, "c": 6.594}, "sites": [["Co", "2a", 0, 0, 0], ["Cd", "8g", 0.1003, 0.2944, 0.5005], ["Po", "2c", 0, 0.5, 0.25], ["Po", "8g", 0.0929, 0.8111, 0.7702]], "relaxed_in": "r²SCAN+rVV10", "starting_structure": "a calculated one, made by putting other elements into a structure from the Materials Project or the Crystallography Open Database, with its cell estimated from like compounds, by learned potentials and a fit to DFT's volumes"}, "values": {"magnetic_order": "antiferromagnetic", "kind_of_order_is_decided_in_this_method": true, "net_moment_μB_per_formula_unit": 0.0, "site_moments_μB": {"Co": [2.31, -2.31]}, "with_spin_orbit": {"sizes_of_spin_moments_μB": {"Co": 2.27}}, "without_it_on_the_same_k_points": {"sizes_of_spin_moments_μB": {"Co": 2.31}}, "list_of_orders": [{"order": "the ground state's order (spins opposed in none of the Co–Co pairs at 6.60 Å and all at 8.07 Å)", "energy_meV_per_magnetic_atom": -30}, {"order": "spins opposed in none of the Co–Co pairs at 6.60 Å and half at 8.07 Å", "energy_meV_per_magnetic_atom": -22}, {"order": "spins opposed in all of the Co–Co pairs at 6.60 Å and half at 8.07 Å", "energy_meV_per_magnetic_atom": -19.1}, {"order": "parallel spins", "energy_meV_per_magnetic_atom": 0}]}, "ground_state": {"method": "r²SCAN+rVV10", "program": "dft", "energy_above_hull_meV_per_atom": 81}, "notes_on_the_results": {"notes": ["By their coarse meshes of k-points, the list's energies can be several meV off.", "Two compounds that might be among its lowest competing phases, Co₇Po₁₀ (structure by analogy, space group P-1, with 34 atoms in its primitive cell) and Co₁₉Po₃₄ (structure by analogy, space group P-1, with 53 atoms in its primitive cell), went uncalculated, so the energy above the hull may be too low.", "Spins are parallel out to 6.59 Å, and opposed in all of the Co–Co pairs at 8.06 Å and in none at 10.41 Å. The spins form alternating (100) layers, 5.2 Å apart. With its spins parallel, the net moment is 3.00 μB per formula unit, which counts the spin outside the spheres too.", "This is the lowest state found from five collinear starts. The list's distances and energies, per Co, are from rougher runs with fewer k-points, on the structure relaxed from parallel spins. With the two compared states relaxed and with the full k-points, this state lies 28 meV per Co below parallel spins. The list leaves out the state without moments, which lies at +1555. In the list, the state at 0 is a metal."]}}